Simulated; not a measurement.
{"formula": "Ca3CoNb2O9", "space_group": "P2_1/c", "property": "effective masses", "method": {"name": "r²SCAN+U without spin–orbit coupling or phonons, as the bare bands' conductivity masses, averaged over each edge's carriers at 300 K", "program": "The DFT code and BoltzTraP2 26.3.1"}, "notes": ["A carrier's mass is the harmonic mean over directions.", "The distance to the next band is the least at one k-point, among the states within 0.1 eV of the edge.", "The moments are held in their order, which a real crystal may have lost at 300 K. Another order, even of nearly the same energy, can halve or double a heavy mass.", "These masses can depend strongly on the U, and with the same U two codes differed by a quarter in one of our tests. Real carriers in such a crystal may hop as small polarons, which are left out.", "Coordinates of k are in the reciprocal axes of the conventional cell.", "The remaining notes are on the crystal's structure and ground state.", "In our tests on oxides, the gap in r²SCAN with a U missed measured ones by 0.5 eV on average, and was about as often too wide as too narrow.", "r²SCAN+U can choose the wrong magnetic order, or give one to a crystal that really has none."], "caution": "Some of these results are doubtful; see the notes after them.", "structure": {"cell": {"a": 9.61, "b": 5.442, "c": 16.605, "beta": 124.26}, "sites": [["Ca", "4e", 0.0484, 0.0154, 0.3998], ["Ca", "4e", 0.2858, 0.5068, 0.772], ["Ca", "4e", 0.3774, 0.0187, 0.0676], ["Co", "2a", 0, 0, 0], ["Co", "2d", 0.5, 0, 0.5], ["Nb", "4e", 0.1754, 0.5039, 0.3393], ["Nb", "4e", 0.3277, 0.5109, 0.1603], ["O", "4e", 0.045, 0.7049, 0.7492], ["O", "4e", 0.1077, 0.5966, 0.4241], ["O", "4e", 0.16, 0.1891, 0.5537], ["O", "4e", 0.188, 0.7019, 0.6196], ["O", "4e", 0.2291, 0.0898, 0.7387], ["O", "4e", 0.2788, 0.2053, 0.4116], ["O", "4e", 0.3782, 0.6922, 0.4093], ["O", "4e", 0.4356, 0.6006, 0.0963], ["O", "4e", 0.4853, 0.2088, 0.2193]], "relaxed_in": "r²SCAN+U (U = 2.3 eV on Co)", "starting_structure": "a calculated one from the Materials Project"}, "values": {"electron_mass_mₑ": 3.5, "electron_masses_by_direction_mₑ": {"at 2° from a": 2.5, "along b": 3.1, "at 2° from the normal to the ab plane": 6.6}, "electron_density_of_states_mass_mₑ": 4.7, "effective_density_of_conduction_states_at_300_K_per_cm3": 2.6e+20, "conduction_bottom_at": "Γ", "distance_to_the_next_conduction_band_of_its_spin_eV": 0.02, "hole_mass_mₑ": 8.8, "hole_masses_by_direction_mₑ": {"along b": 6.0, "at 7° from the normal to the bc plane": 8.9, "at 7° from c": 16}, "hole_density_of_states_mass_mₑ": 6.1, "effective_density_of_valence_states_at_300_K_per_cm3": 3.8e+20, "valence_top_at": "zone-boundary point k = (0.5, 0.5, −0.5)", "distance_to_the_next_valence_band_of_its_spin_eV": 0.0}, "ground_state": {"method": "r²SCAN+U", "program": "dft", "energy_above_hull_meV_per_atom": 0, "magnetic_order": "antiferromagnetic"}, "notes_on_the_results": {"on_the_method": {"known_error": "We have no test on magnets or on bands as narrow as its electrons' and holes', whose masses depend strongly on the functional and the U, and whose real carriers often hop as small polarons."}}, "run_times": {"this_property": ["r²SCAN+U single point with band energies, 10 runs (60 atoms, 60 k-points, spin-polarised): from 93 s (bands at 1 k-point) to 7.5 min (bands at 160 k-points) on 16 vCPUs (AMD EPYC), summing to 48 min.", "BoltzTraP2, band interpolation and Boltzmann transport (60 atoms, 32 bands, 567 irreducible k-points): 8 s on 4 vCPUs (AMD EPYC).", "Together these used 13 vCPU-hours."]}}